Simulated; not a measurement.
{"formula": "BaLaCuS3", "space_group": "Pnma", "property": "band gap", "method": {"name": "HSE06, without phonons or spin–orbit coupling, but for the values that name the coupling", "program": "dft", "known_error": "In our tests on 80 compounds of Cu or Ag, HSE06 missed the measured gap by 0.35 eV on average, and was usually too narrow."}, "notes": ["The remaining notes are on the crystal's structure and ground state.", "A crystal with this formula and space group has been made, but this one began from another, predicted structure, and needn't have the same arrangement of atoms."], "caution": "The crystal's structure or ground state is in some doubt; see the notes after the results.", "values": {"band_gap_eV": 2.12, "gap_type": "direct", "valence_top_at": "Γ", "conduction_bottom_at": "Γ", "least_direct_gap_eV": 2.12, "band_gap_with_spin_orbit_eV": 2.12}, "structure": {"cell": {"a": 10.907, "b": 4.132, "c": 13.128}, "sites": [["Ba", "4c", 0.2086, 0.25, 0.0073], ["La", "4c", 0.4887, 0.25, 0.7748], ["Cu", "4c", 0.2642, 0.25, 0.2836], ["S", "4c", 0.1051, 0.25, 0.4024], ["S", "4c", 0.2475, 0.25, 0.6867], ["S", "4c", 0.4487, 0.25, 0.3726]], "relaxed_in": "r²SCAN+rVV10", "starting_structure": "a calculated one from the Open Quantum Materials Database"}, "ground_state": {"method": "r²SCAN+rVV10", "program": "dft", "energy_above_hull_meV_per_atom": 14, "band_gap_eV": 1.44, "magnetic_order": "none"}, "notes_on_the_results": {"notes": ["Spin–orbit coupling doesn't change the gap in r²SCAN on this structure, and so is taken not to change HSE06's.", "The remaining notes are on the crystal's structure and ground state.", "The crystal lies 14 meV per atom above another structure of this formula, one from the Materials Project in space group Pnma too but with its atoms arranged differently."]}, "run_times": {"this_property": ["HSE06 single point (24 atoms, 32 k-points): 33 s on 32 vCPUs (AMD EPYC).", "r²SCAN single point (24 atoms, 20 k-points): 19 s on 4 vCPUs (AMD EPYC).", "r²SCAN single point (24 atoms, 72 k-points): 19 s on 16 vCPUs (AMD EPYC).", "r²SCAN single point with band energies (24 atoms, 20 k-points, bands at 42 k-points): 17 s on 16 vCPUs (AMD EPYC).", "r²SCAN single point with band energies (24 atoms, 20 k-points, bands at 4 k-points): 19 s on 4 vCPUs (AMD EPYC).", "r²SCAN+SOC single point with band energies (24 atoms, 20 k-points, with a search for the band edges over many further k-points): 41 s on 16 vCPUs (AMD EPYC).", "Together these used 41 vCPU-minutes.", "Of these, the runs added for a study of the band edges with spin–orbit coupling (methods run: r²SCAN, r²SCAN+SOC) used 23 vCPU-minutes.", "A calculation may also rest on runs that weren't added for it."]}}